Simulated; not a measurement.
{"formula": "Ag3Au12In", "space_group": "P-6m2", "property": "orbital make-up of the electronic states", "method": {"name": "r²SCAN, with Löwdin's projections of the states", "program": "our DFT code", "known_error": "In our tests on 61 crystals, our DFT code and VASP agreed within 0.05 eV on a centre and 1 point on a share nine times in ten, but another choice of orbitals often changes a share by 10 to 60% of itself, and typically moves a centre by 0.1 eV, or by 0.3 for an early metal's d and 0.7 for a metal's p."}, "notes": ["Our DFT code projects the states on free atoms' orbitals, made orthogonal by Löwdin's method, and our own script averages over energy, so counts and shares are approximate.", "A shell's centre is the mean energy of the middle 80% of its filled states, over all its element's atoms, and its marks are the means around their 10% and 90% points. Its count includes its share of the bonds, so a formally empty shell has one too.", "Energies are from the Fermi level, and states are counted down to −12 eV, or −17 for In 5s and In 5p. A shell may have gaps between its marks, so its centre is a mean and needn't be a level. Weight in a distant band can pull a mark far out, and the centre too.", "Densities of states are of both spins, and are converged to about 5%, except beside narrow peaks and in dips. Those at the Fermi level are averaged over about 0.1 eV, so beside a steep edge they take in its tail.", "These states are calculated without spin–orbit coupling, which would split Au 5d and In 5p."], "caution": "Some of these results are doubtful; see the notes after them.", "structure": {"cell": {"a": 5.805, "c": 9.694}, "sites": [["Ag", "1a", 0, 0, 0], ["Ag", "2h", "1/3", "2/3", 0.248], ["Au", "3j", 0.5, 0.5, 0], ["Au", "3k", 0.1667, 0.8333, 0.5], ["Au", "6n", 0.8337, 0.1663, 0.2476], ["In", "1f", "2/3", "1/3", 0.5]], "relaxed_in": "r²SCAN", "starting_structure": "a calculated one, made by putting other elements into a structure from the Materials Project or the Crystallography Open Database and relaxing it with the learned potential PET-OMat"}, "values": {"filled_shells": {"Ag 4d": {"electrons_per_atom": 9.9, "centre_eV": -4.51, "lower_mark_eV": -6.2, "upper_mark_eV": -2.8}, "Au 5d": {"electrons_per_atom": 9.8, "centre_eV": -4.42, "lower_mark_eV": -6.3, "upper_mark_eV": -2.5}, "In 5s": {"electrons_per_atom": 1.4, "centre_eV": -6.29, "lower_mark_eV": -9.3, "upper_mark_eV": -1.2}, "In 5p": {"electrons_per_atom": 2.5, "centre_eV": -4.38, "lower_mark_eV": -7.5, "upper_mark_eV": -0.5}}, "states_at_the_fermi_level_per_eV_per_atom": 0.3, "mean_states_per_eV_per_atom_in_ranges_from_the_fermi_level": {"−1.5 to 0 eV": 0.26, "−0.3 to 0 eV": 0.32, "0 to 0.3 eV": 0.28, "0 to 1.5 eV": 0.27}, "shares_at_the_fermi_level_percent": {"Au 5d": 24, "In 5p": 11, "Ag 4d": 3, "In 5s": 2, "the rest": 60}, "states_at_the_fermi_level_per_eV_per_atom_of_its_element": {"Ag 4d": 0.046, "Au 5d": 0.097, "In 5s": 0.11, "In 5p": 0.54}}, "ground_state": {"method": "r²SCAN", "program": "our DFT code", "energy_above_hull_meV_per_atom": 6, "magnetic_order": "none"}, "notes_on_the_results": {"notes": ["Within 1.5 eV of the Fermi level the density of states, per eV and atom and averaged over about 0.1 eV, is highest (0.33) at −0.65 eV. Within 1.5 eV of the Fermi level it is lowest (0.14) at −0.40 eV.", "The rest of the states lies in shells that aren't named, such as most elements' outer s, or in no orbital, as between the atoms. At the Fermi level it is so large that the named shells are a poor description. Most metals' empty p shells aren't projected on, so their neighbours' counts and shares take in part of that weight."]}, "run_times": {"this_property": ["Our DFT code, r²SCAN single point with density of states (16 atoms, 196 k-points, 1,183-point k-mesh for the density of states): 41 s on 16 vCPUs (AMD EPYC)."]}}